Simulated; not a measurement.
{"formula": "Y4C5", "space_group": "Pbam", "property": "vacancy", "of": {"defect": "Y vacancy", "site": ["Y", "4g", 0.1067, 0.1957, 0], "charge": 0}, "method": {"name": "r²SCAN supercell, relaxed in a fixed cell", "program": "dft", "known_error": "In 25 pure metals the vacancy's energy was 0.3 eV from the measured one on average and up to 1.1 eV off; no alloy or metallic compound was checked, and of magnetic compounds only two oxides, whose O vacancies were 0.3 and 0.9 eV too high."}, "notes": ["It is in a supercell of 72 atoms that repeats every 9.9 Å.", "Its cell was run without spin, so no moment was looked for.", "In the compound the chemical potential of Y is at most its element's, and wherever it is lower, the vacancy costs less by as much.", "An element's sites are numbered in the order in which the structure lists them."], "structure": {"cell": {"a": 6.592, "b": 11.964, "c": 3.673}, "sites": [["Y", "4g", 0.1067, 0.1957, 0], ["Y", "4h", 0.2434, 0.9574, 0.5], ["C", "2a", 0, 0, 0], ["C", "4h", 0.0991, 0.656, 0.5], ["C", "4h", 0.1388, 0.7645, 0.5]], "relaxed_in": "r²SCAN", "starting_structure": "a calculated one from the Materials Project"}, "values": {"formation_energy_with_its_atom_put_in_its_element_eV": 3.97, "the_same_with_no_atom_moved_eV": 4.7, "element_as": "hcp Y (space group P6_3/mmc, ferromagnetic in r²SCAN, unlike the real metal; the moments lower it by about 40 meV per atom)", "change_of_net_moment_muB": null}, "ground_state": {"method": "r²SCAN", "program": "dft", "energy_above_hull_meV_per_atom": 0, "magnetic_order": "none"}, "notes_on_the_results": {"notes": ["Of the sites that DFT relaxed, the cheapest is Y1.", "Relaxing moves the nearest atoms: 9 C by 0.02 to 0.24 Å outwards.", "The vacancy is set against the supercell relaxed without it, which lies 0.15 eV under the undistorted crystal. A learned potential (PET-OMat) gave DFT its first guesses, and found no other low minimum by pushing the atoms around this vacancy. Also relaxed: Y2 from its first guess, 0.37 eV higher (its largest move is C's 0.42 Å and its tightest new contact is C–Y at 3.24 Å); Y2 from the undistorted crystal, 0.39 eV higher (its largest move is C's 0.35 Å); Y2 from a pushed guess, 0.65 eV higher (its largest move is C's 1.99 Å and its tightest new contact is C–C at 1.38 Å)."]}, "run_times": {"this_property": ["The learned potential PET-OMat, relaxations of a supercell with a vacancy (71 atoms, 2 defect positions): 1.7 min on 16 vCPUs (AMD EPYC).", "r²SCAN relaxation in a fixed cell, 5 runs (16 k-points): from 3.4 min (71 atoms, 8 steps) to 5.4 min (72 atoms, 5 steps) on 16 vCPUs, summing to 22 min.", "r²SCAN single point, 5 runs: from 10 s (18 atoms, 512 k-points) to 3.2 min (71 atoms, 128 k-points) on 16 vCPUs (AMD EPYC), summing to 7.1 min.", "r²SCAN single point (18 atoms, 64 k-points): 14 s on 4 vCPUs (Intel Xeon).", "Together these used 8.2 vCPU-hours.", "Its runs, timed or not, include those on the perfect crystal, but not any shared ones behind its element's energy."]}}